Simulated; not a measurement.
{"formula": "Y3BBi", "space_group": "Pm-3m", "property": "plasma frequency and Fermi velocity", "method": {"name": "r²SCAN+rVV10", "program": "The DFT code and BoltzTraP2 26.3.1", "known_error": "In our tests on 28 metals, its plasma frequencies missed the measured ones by 13% in the median and were mostly too high, most of all in the magnets Fe and FeSn, at 1.7 and 2.6 times the measured."}, "notes": ["BoltzTraP2 interpolated the bands from 84 irreducible k-points. The sums over the Fermi surface are at 300 K, without spin–orbit coupling. The plasma frequency is Drude's, unscreened. All electrons are taken to have one mean free path λ, which isn't calculated. Correlations that make electrons heavier are left out."], "values": {"plasma_frequency_eV": 3.44, "rms_fermi_velocity_1e5_m_per_s": 4.64, "resistivity_times_mean_free_path_1e-16_ohm_m2": 20.1}, "structure": {"cell": {"a": 5.02}, "sites": [["Y", "3c", 0, 0.5, 0.5], ["B", "1b", 0.5, 0.5, 0.5], ["Bi", "1a", 0, 0, 0]], "relaxed_in": "r²SCAN+rVV10", "starting_structure": "a calculated one from the Alexandria database"}, "ground_state": {"method": "r²SCAN+rVV10", "program": "dft", "energy_above_hull_meV_per_atom": 69, "magnetic_order": "none"}, "notes_on_the_results": {"notes": ["On their own k-mesh, these sums have 0.53 states per eV and atom at the Fermi level."]}, "run_times": {"this_property": ["r²SCAN+rVV10 single point with band energies, 2 runs (5 atoms, 500 k-points): 12 s (bands at 35 k-points) and 15 s (bands at 84 k-points) on 4 vCPUs (Intel Xeon).", "r²SCAN+rVV10 single point with band energies (5 atoms, 500 k-points, bands at 320 k-points): 7 s on 16 vCPUs (Intel Xeon).", "BoltzTraP2, band interpolation and Boltzmann transport, 2 runs (5 atoms): 3 s (3 bands, 35 irreducible k-points) and 3 s (4 bands, 84 irreducible k-points) on 4 vCPUs (Intel Xeon).", "Together these used 4.1 vCPU-minutes."]}}